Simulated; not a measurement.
{"formula": "YCuW2O8", "space_group": "P-1", "property": "Bader charges", "method": {"name": "r²SCAN, with Bader's analysis of the density", "program": "our DFT code", "known_error": "In our tests on over 100 crystals, our DFT code's and VASP's mean charges of an element differed by 0.01 e in the median, and by about 0.3 e at most, in perchlorates, where our DFT code's match a calculation with all the electrons."}, "notes": ["Sites are numbered by element in the order of the structure's list, and are given only where an element's atoms differ by 0.05 e or more.", "A Bader charge is not an oxidation state: in a salt it's usually smaller, and in an alloy it also counts how the atoms share the space.", "Our own script averages the atoms' charges, and gives any maximum of the density on a bond between two like atoms of a non-metal or metalloid to those atoms.", "The values leave out spin–orbit coupling.", "The remaining notes are on the crystal's structure and ground state.", "A real form can lie above another if it is made at high pressure or temperature. DFT can also misrank two forms, as r²SCAN puts rutile above anatase, and hcp Co above bcc.", "r²SCAN binds monovalent Cu in oxides too weakly against divalent Cu and the metal, by about 0.1 eV for each Cu atom in our test against measurement. So it makes Cu₂O unstable against CuO and Cu, though the real one is stable.", "r²SCAN puts Cu's and Ag's filled d levels too high, so such a compound's gap is typically 0.8 to 1.5 eV too narrow, and can close."], "values": {"mean_charges_e": {"Y": 2.36, "Cu": 0.83, "W": 3.08, "O": -1.17}, "charges_of_unlike_sites_e": {"O1": -1.11, "O2": -1.26, "O3": -1.18, "O4": -1.11}, "mean_basin_volumes_Å3": {"Y": 12.8, "Cu": 13.8, "W": 9.2, "O": 13.7}}, "structure": {"cell": {"a": 4.999, "b": 6.013, "c": 6.038, "alpha": 109.63, "beta": 91.91, "gamma": 113.15}, "sites": [["Y", "1a", 0, 0, 0], ["Cu", "1f", 0.5, 0, 0.5], ["W", "2i", 0.2438, 0.4798, 0.6713], ["O", "2i", 0.0068, 0.2549, 0.7867], ["O", "2i", 0.0324, 0.6935, 0.6685], ["O", "2i", 0.4569, 0.2957, 0.5241], ["O", "2i", 0.4906, 0.2663, 0.0717]], "relaxed_in": "r²SCAN", "starting_structure": "a calculated one from the Materials Project"}, "ground_state": {"method": "r²SCAN", "program": "our DFT code", "energy_above_hull_meV_per_atom": 21, "magnetic_order": "none"}, "notes_on_the_results": {"notes": ["The remaining notes are on the crystal's structure and ground state.", "Another structure of this formula, a measured one (COD 2002699) in space group P2/c, lies 6 meV per atom below the crystal."]}, "run_times": {"this_property": ["Our DFT code, r²SCAN single point with Bader charges (12 atoms, 252 k-points): 10 s on 16 vCPUs (AMD EPYC)."]}}